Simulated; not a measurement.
{"formula": "YIrGa2", "space_group": "Cmcm", "property": "optical response and colour of a metal", "method": {"name": "r²SCAN", "program": "dft", "known_error": "In our tests on 21 metals, its reflectance near 633 nm missed the measured one by 4 percentage points in the median, but by 19 to 28 in copper, TiN and AuAl₂, and in an earlier test by 38 in VN."}, "notes": ["The spectrum is that of independent particles, without local fields or spin–orbit coupling. The free electrons' damping isn't calculated, but taken as 0.1 eV. The transitions between bands are smeared by 0.1 eV, and their lifetimes, which would smooth peaks and dips, are left out.", "A reflectance is a flat surface's at normal incidence, and the colour is that of its mirror reflection in daylight. They and ε are means over polarisations. The film is free-standing and has that mean ε, and the sunlight is AM1.5G. The sphere is far smaller than the wavelength, and a value for a range is a mean over photon energy. The dip is the lowest clear local minimum from 390 to 750 nm, and its place is only rough.", "The lowest plasmon is taken as the first energy at which ε₁ rises through zero with an ε₂ under 2, or under 5 if that zero is sharp. The strongest peak of energy loss can lie far higher. Over 8 eV ε₁ often grazes zero, so the plasmon can be many eV wide, and another zero could have counted. Its energy hasn't been tested against measurement."], "values": {"unscreened_plasma_energy_of_free_electrons_eV": 4.69, "least_unscreened_plasma_energy_over_polarisations_eV": 4.15, "polarisation_of_plasmon_and_onset": "along a", "lowest_plasmon_eV": 14.78, "interband_onset_eV": null, "reflectance_percent": {"450 nm": 44, "550 nm": 53, "633 nm": 54, "650 nm": 52}, "permittivity_at_633_nm": {"ε1": 2.2, "ε2": 20}, "dip_in_reflectance": {"wavelength_nm": 690, "reflectance_percent": 49}, "interband_ε2": {"0.5 eV": 32, "0.75 eV": 28, "1 eV": 25, "1.25 eV": 25, "1.5 eV": 18, "2 eV": 19, "3 eV": 14, "5 eV": 9.8}, "colour_CIELAB": {"L*": 78, "a*": -1, "b*": 8, "C*": 8}, "sunlight_absorbed_by_an_opaque_piece_percent": 44, "daylight_through_a_10_nm_film_percent": 28, "width_of_hyperbolic_range_eV": 0.0, "absorption_of_a_small_sphere_in_water_um2_per_um3": {"400 to 700 nm": 18, "700 to 1350 nm": 6.1}, "mean_interband_ε2_from_800_to_2500_nm": 25}, "structure": {"cell": {"a": 4.276, "b": 10.164, "c": 6.726}, "sites": [["Y", "4c", 0, 0.0799, 0.25], ["Ir", "4c", 0, 0.7946, 0.25], ["Ga", "8f", 0, 0.3613, 0.0546]], "relaxed_in": "r²SCAN", "starting_structure": "a calculated one from the Alexandria database"}, "ground_state": {"method": "r²SCAN", "program": "dft", "energy_above_hull_meV_per_atom": 18, "magnetic_order": "none"}, "notes_on_the_results": {"notes": ["The DFT code found the electrons' ground state again for the spectrum, with its own PAW datasets, at the structure that an earlier build had relaxed. The spectrum's ε₁ includes, at each photon energy, the part from the empty bands above those that are summed, and from the atoms' cores where their datasets allow that.", "The free electrons' plasma energy is 4.69 eV (5.4 along a, 4.1 along b and 4.5 along c). The plasmon is given for light polarised along a, where the crystal conducts best. That polarisation's ε₁ first rises through zero at 3.00 eV, but with an ε₂ of 6.9 that is too damped to count as a plasmon. The lowest zero that is sharp, or has little loss, is the plasmon at 14.78 eV.", "Up to 8 eV, the mean ε₂ of the transitions between bands has a local peak of 19 at 2.0 eV. For light polarised along a, the ε₂ of the transitions between bands is already over 1 at 0.3 eV, the lowest energy that is looked at, so no onset is given. A clear window, in which it stays under 1 just above the plasmon, is looked for only where the plasmon lies under 5 eV.", "At 633 nm, by axis, ε is −6.6 + 16i along a, 9.2 + 17i along b and 4.1 + 26i along c. Depending on the polarisation, it reflects 60% along a, 46% along b and 56% along c, a contrast of 14 points.", "The absorption of a small sphere of it in water has no strong, clear peak between 0.5 and 5 eV, but rises to 49 μm² per μm³ by 5 eV. The sphere's plasmon needs ε₁ near −3.5 and a small ε₂.", "From 3.02 eV to 5.36 eV, ε₁ is negative for one polarisation and positive for another, and that is the widest of several such stretches. But to count as hyperbolic it has to be larger in size than ε₂ in both, and no such range is 0.05 eV wide. Within that stretch it comes nearest at 4.04 eV, where ε is 4.3 + 6.9i along a, −2.9 + 8.7i along b and −0.64 + 10i along c.", "ε₁ only grazes zero at the plasmon of 14.78 eV, so a small change in ε₁ would remove that crossing. At energies just above the plasmon it stays under 0.02, and it turns negative again at 14.90 eV. Its widest positive stretch after that is from 16.02 eV to the spectrum's end, at 24.00 eV.", "The remaining notes are on the crystal's structure and ground state.", "The crystal's relaxation began in space group P2_1/m with 8 atoms in the primitive cell, and ended within 0.03 Å of the higher symmetry of space group Cmcm."]}, "run_times": {"this_property": ["r²SCAN single point with independent-particle optics (8 atoms, 480 k-points, 66 empty bands, k·p interpolation between 240 of the k-points): 28 s on 16 vCPUs (Intel Xeon)."]}}